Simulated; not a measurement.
{"subject": "Segregation of Ag in place of Ni to the Σ5 (310)[001] symmetric tilt boundary of NiAl (CsCl type)", "series": ["Guests in place of Ni at the Σ5 (310)[001] symmetric tilt boundary of NiAl (CsCl type), in which the guest changes", "Ag in place of Ni at the grain boundaries of NiAl (CsCl type), in which the boundary changes"], "method": "Plane-wave PAW r²SCAN, at a cutoff of 480 eV, with no spin–orbit coupling, zero-point energy or entropy. The periodic cell has 168 sites and one guest for every 0.78 nm² of the boundary, 8.6 Å from its images. Its size is fixed, and its second boundary, whose atoms are held, is 13.1 Å away. The learned potential PET-MAD proposed forms at the boundary from 33 starts. r²SCAN relaxed 4 of those forms, mostly the likeliest to be lowest. The perfect crystal, in a cell of 128 sites, was searched likewise. Throughout, the perfect crystal included, the guest replaces one Ni atom. It may prefer another sort of site, which isn't compared here. A guest beside a vacancy wasn't tried, and a large one may lie lower there. Relaxations ran to 0.015 eV/Å, looser than the program's default, on 5 k-points with a Gaussian smearing of 0.25 eV. Each energy is a single point on 28 k-points, at a smearing of 0.15 eV, with a search for lower electronic states, extrapolated to no smearing. In those the program solves a few k-points and interpolates to the rest, which isn't its default, and the search's trials take a coarser mesh. The other cells' meshes are about as dense. The other methods are such single points on r²SCAN's lowest structures, scaled to their own volume of NiAl: PBEsol (360 eV, lengths × 0.9993) and RPBE (360 eV, lengths × 1.0186). Neighbours are an element's atoms up to 1.25 times as far as its nearest. A Bader charge is left out where the program warned that the basins are ill-defined. A segregation energy is a form's energy less that of the guest's lowest form in the perfect crystal, so a negative one means that the boundary binds it. Whether the guest would dissolve or precipitate isn't tested.", "known_errors": "In our tests on 6 cases in conducting compounds, twice the area moved the lowest segregation energy by 0.03 eV on average (3% of the mean size, and at most 0.05 eV), and the change in the work of separation by 0.02 eV on average (2% of the mean size, and at most 0.03 eV). Harder searches on other potentials found a form over 0.05 eV lower, in the bulk or at the boundary, in 1 of 20 random cases, and on the faces in 1 of 20. The wider cells were of NiAl, RuAl and TiN, the searches were in those, ZrN and TaN, and neither had a silicide or an antisite.", "lab_check": "Too few measurements could be compared to pass or fail our segregation energies in conducting compounds. Against the only one, a loosely measured free energy in NiAl, r²SCAN bound the guest too strongly, by 438% of the measured size.", "clean_boundary": {"method": "r²SCAN", "crystal": "CsCl type", "sigma": 5, "disorientation_deg": 36.87, "energy_J_m2": 1.22, "excess_volume_A": 0.39, "work_of_separation_J_m2": 3.52, "roomiest_hole_radius_A": 2.18, "roomiest_hole_radius_in_the_bulk_A": 1.6, "repeat_in_coincidence_cells": 1, "found_by": "A search of 664 trials on interatomic potentials, ranked by the learned PET-MAD, varied the grains' slide, the boundary's number of atoms and its repeat, at the crystal's composition. r²SCAN relaxed the lowest candidates, and this is the lowest of those that ended soundly, or the simplest that ties with it."}, "in_the_perfect_crystal": [{"form": "in place of Ni", "r²SCAN": {"site_without_the_guest": {"neighbours": "8 Al at a mean 2.48 Å and 6 Ni at a mean 2.86 Å", "Voronoi_volume_A3": 11.7}, "guest_to_neighbours_A": {"Al": [2.59, 2.59, 2.59, 2.59, 2.59, 2.59, 2.59, 2.59], "Ni": [2.88, 2.88, 2.88, 2.88, 2.88, 2.88]}, "guest_Voronoi_volume_A3": 12.9, "largest_move_of_the_host_A": 0.11, "guest_Bader_charge_e": -1.66}}], "at_the_boundary": [{"form": "in place of Ni, on the plane (the roomiest site)", "such_places_per_nm2": 3.86, "r²SCAN": {"site_without_the_guest": {"neighbours": "8 Al at a mean 2.55 Å and 6 Ni at a mean 3.01 Å", "Voronoi_volume_A3": 13.4}, "guest_to_neighbours_A": {"Al": [2.62, 2.62, 2.62, 2.62, 2.78, 2.78, 2.78, 2.78], "Ni": [2.88, 2.88, 2.89, 2.89, 3.15, 3.15]}, "guest_Voronoi_volume_A3": 14.8, "largest_move_of_the_host_A": 0.17, "segregation_energy_eV": -0.82}}, {"form": "in place of Ni, 1.2 Å from the plane", "such_places_per_nm2": 7.71, "r²SCAN": {"site_without_the_guest": {"neighbours": "5 Ni at a mean 2.71 Å and 6 Al at a mean 2.48 Å", "Voronoi_volume_A3": 12.6}, "guest_to_neighbours_A": {"Ni": [2.43, 2.84, 2.87, 2.87, 2.9, 2.91], "Al": [2.55, 2.56, 2.62, 2.62, 2.76, 2.76]}, "guest_Voronoi_volume_A3": 14.4, "largest_move_of_the_host_A": 0.23, "guest_Bader_charge_e": -1.02, "segregation_energy_eV": -0.76}}, {"form": "in place of Ni, 2.0 Å from the plane", "such_places_per_nm2": 7.71, "r²SCAN": {"site_without_the_guest": {"neighbours": "8 Al at a mean 2.51 Å and 5 Ni at a mean 2.86 Å", "Voronoi_volume_A3": 12.3}, "guest_to_neighbours_A": {"Al": [2.57, 2.57, 2.6, 2.6, 2.66, 2.66, 2.69, 2.69], "Ni": [2.74, 2.87, 2.87, 3.0, 3.02]}, "guest_Voronoi_volume_A3": 13.9, "largest_move_of_the_host_A": 0.18, "segregation_energy_eV": -0.35}}, {"form": "in place of Ni, 3.0 Å from the plane (the tightest site)", "such_places_per_nm2": 7.71, "r²SCAN": {"site_without_the_guest": {"neighbours": "8 Al at a mean 2.47 Å and 6 Ni at a mean 2.89 Å", "Voronoi_volume_A3": 11.7}, "guest_to_neighbours_A": {"Al": [2.54, 2.54, 2.56, 2.56, 2.63, 2.63, 2.64, 2.64], "Ni": [2.74, 2.86, 2.86, 2.94, 3.0, 3.04]}, "guest_Voronoi_volume_A3": 13.1, "largest_move_of_the_host_A": 0.19, "segregation_energy_eV": 0.03}}], "lowest_form": {"segregation_energy_eV": {"r²SCAN": -0.82, "PBEsol": -0.73, "RPBE": -0.71}, "agreement": "The methods agree on the sign. In r²SCAN, PBEsol and RPBE the boundary binds the guest. They span 0.11 eV, or 13% of the largest."}, "cohesion": {"method": "The cell is parted at the weakest cut that was found for the clean boundary (others may be as weak) by 13 Å of vacuum, with a dipole correction, and relaxed. The change in the work of separation is the guest's energy on the faces less that in its lowest form at the boundary (Rice and Wang's measure), so a positive one strengthens it and a negative one embrittles it. This is ideal brittle parting, with no plasticity, and it matters only as far as the guest gathers there. r²SCAN relaxed 4 of the potential's forms on the faces.", "lab_check": "Too few measurements could be compared to pass or fail our changes to cohesion in conducting compounds. r²SCAN had the right sign for 0 of 2 guests that mechanical tests find to strengthen NiAl's boundaries, or for 2 of 2 with the guest left where the cut finds it. No other compound was checked.", "doubts": ["Some of these results are doubtful; see the notes after them."], "with_the_guest_in_its_lowest_form_on_or_just_under_either_face": {"form": "in place of Ni, 0.3 Å beyond the outermost plane of a face that ends in Al and Ni", "r²SCAN": {"site_without_the_guest": {"neighbours": "4 Al at a mean 2.39 Å and 4 Ni at a mean 2.79 Å"}, "guest_off_that_site_A": 0.48, "guest_to_neighbours_A": {"Al": [2.66, 2.66, 2.7, 2.7], "Ni": [2.77, 2.93, 2.93, 3.29]}, "largest_move_of_the_host_A": 0.05, "guest_Bader_charge_e": -0.57, "change_in_work_function_eV": -0.07, "segregation_energy_eV": -2.0}, "change_in_work_of_separation_eV_per_guest": {"r²SCAN": -1.19, "PBEsol": -1.11, "RPBE": -1.12}, "at_this_coverage": {"r²SCAN": {"J_m2": -0.25, "percent_of_the_clean_work": -7.0}}, "agreement": "The methods agree on the sign. In r²SCAN, PBEsol and RPBE it lowers the work of separation of the boundary. They span 0.08 eV, or 7% of the largest."}, "with_the_guest_left_where_that_cut_finds_it": {"form": "in place of Ni, 1.0 Å beneath the outermost plane of a face that ends in Ni, though open to the vacuum", "r²SCAN": {"site_without_the_guest": {"neighbours": "6 Al at a mean 2.41 Å and 4 Ni at a mean 2.81 Å"}, "guest_off_that_site_A": 0.87, "guest_to_neighbours_A": {"Al": [2.6, 2.6, 2.6, 2.6, 3.05, 3.05], "Ni": [2.98, 2.98, 3.46, 3.47]}, "largest_move_of_the_host_A": 0.13, "guest_Bader_charge_e": -0.92, "change_in_work_function_eV": 0.02, "segregation_energy_eV": -1.15}, "change_in_work_of_separation_eV_per_guest": {"r²SCAN": -0.34, "PBEsol": -0.31, "RPBE": -0.44}, "at_this_coverage": {"r²SCAN": {"J_m2": -0.07, "percent_of_the_clean_work": -2.0}}, "agreement": "The methods agree on the sign. In r²SCAN, PBEsol and RPBE it lowers the work of this parting, which isn't the easiest. They span 0.13 eV, or 30% of the largest."}, "notes_on_the_results": {"doubts": ["In r²SCAN, on the faces, the cell without the guest is magnetic, which may be an artefact."]}}, "structure": {"about": "The lowest form at the boundary, relaxed in r²SCAN, in Å, from the guest outwards. The boundary is normal to z.", "cell": [[8.591, 0.0, 0.0], [0.0, 9.056, 0.0], [0.0, 0.0, 26.144]], "atoms": "Ag 0.00 0.00 0.00; Al 1.49 0.79 -2.01; Al 1.49 0.79 2.00; Al -1.49 0.79 2.01; Al -1.49 0.79 -2.00; Al -1.48 -1.97 1.29; Al 1.48 -1.97 -1.29; Al -1.48 -1.97 -1.29; Al 1.48 -1.97 1.29; Ni 0.00 2.61 1.20; Ni 0.00 2.61 -1.20; Ni -2.88 -0.23 0.00; Ni 2.88 -0.23 0.00; Ni 0.00 -1.02 -2.98; Ni 0.00 -1.02 2.98; Ni 2.87 2.62 -1.18; Ni -2.87 2.62 1.18; Ni 2.87 2.62 1.18; Ni -2.87 2.62 -1.18; Ni 0.00 1.66 3.79; Ni 0.00 1.66 -3.79; Ni 2.88 -1.01 -3.01; Ni -2.88 -1.01 -3.01; Ni -2.88 -1.02 3.01; Ni 2.88 -1.01 3.01; Ni 0.00 -3.79 -2.00; Ni 0.00 -3.79 2.00; Al -1.43 4.42 0.00; Al 1.43 4.42 0.00; Al 4.29 0.76 -1.88; Al -4.30 0.76 1.88; Al -1.43 3.48 2.93; Al 1.43 3.48 2.93; Al 1.43 3.48 -2.93; Al -1.43 3.48 -2.93; Al -4.29 -1.94 1.28; Al 4.30 -1.94 -1.28; Al 1.43 -0.13 4.76; Al -1.43 -0.13 4.76; Al 1.43 -0.13 -4.76; Al -1.43 -0.13 -4.76; Al 1.43 -2.86 -3.87; Al 1.43 -2.86 3.86; Al -1.43 -2.86 3.86; Al -1.44 -2.86 -3.87; Ni 2.89 1.67 -3.80; Ni 2.89 1.67 3.80; Ni -2.89 1.67 3.80; Ni -2.89 1.67 -3.80; Ni 2.88 -3.83 -2.02; Ni -2.88 -3.83 -2.02; Ni -2.88 -3.83 2.02; Ni 2.88 -3.83 2.02; Ni 0.00 -1.94 5.69; Ni 0.00 -1.94 -5.69; Al -4.30 4.43 0.00; Al 4.29 3.47 -2.93; Al -4.30 3.47 2.93; Al 1.43 2.56 5.62; Al -1.43 2.56 5.62; Al 1.43 2.56 -5.62; Al -1.43 2.56 -5.62; Al 4.29 -0.13 4.77; Al 4.29 -0.12 -4.78; Al 4.29 -2.87 -3.87; Al 4.30 -2.87 3.87; Ni 0.00 4.38 4.74; Ni 0.00 4.38 -4.74; Ni 0.00 0.77 6.55; Ni 0.00 0.77 -6.55; Ni 2.86 -1.93 -5.69; Ni 2.86 -1.94 5.69; Ni -2.86 -1.94 5.69; Ni -2.86 -1.93 -5.69; Ni 2.86 4.38 -4.74; Ni 2.86 4.38 4.74; Ni -2.86 4.38 4.74; Ni -2.87 4.38 -4.74; Ni 2.86 0.77 6.56; Ni 2.86 0.77 -6.56; Ni -2.86 0.77 6.56; Ni -2.86 0.77 -6.56; Al 4.29 2.57 5.63; Al 4.29 2.57 -5.63; Al 1.43 -3.76 6.55; Al -1.43 -3.76 6.55; Al 1.43 -3.76 -6.55; Al -1.43 -3.76 -6.55; Al 1.43 -1.02 7.49; Al -1.43 -1.02 7.49; Al 1.43 -1.02 -7.49; Al -1.43 -1.02 -7.49; Ni 0.00 3.47 7.41; Ni 0.00 3.47 -7.42; Al 1.43 1.67 8.35; Al -1.43 1.67 8.35; Al 1.43 1.67 -8.35; Al -1.43 1.67 -8.35; Ni 2.86 3.48 7.42; Ni -2.86 3.48 7.42; Ni 2.86 3.47 -7.42; Ni -2.86 3.48 -7.42; Al 4.29 -3.76 6.55; Al 4.29 -3.76 -6.55; Al 4.29 -1.02 7.49; Al 4.29 -1.02 -7.50; Ni 0.00 -2.84 8.35; Ni 0.00 -2.84 -8.35; Ni 2.86 -2.84 8.35; Ni -2.87 -2.84 8.35; Ni 2.86 -2.84 -8.35; Ni -2.87 -2.84 -8.35; Ni 0.00 -0.11 9.34; Ni 0.00 -0.11 -9.34; Al 4.29 1.67 8.35; Al 4.29 1.67 -8.35; Ni 2.86 -0.11 9.34; Ni -2.87 -0.11 9.34; Ni 2.86 -0.11 -9.34; Ni -2.87 -0.11 -9.34; Al 1.43 4.40 9.23; Al -1.43 4.40 9.23; Al 1.43 4.40 -9.23; Al -1.43 4.40 -9.23; Ni 0.00 2.55 10.11; Ni 0.00 2.55 -10.11; Al 1.43 -1.94 10.16; Al -1.44 -1.94 10.16; Al 1.43 -1.94 -10.16; Al -1.44 -1.94 -10.16; Ni 2.86 2.55 10.11; Ni -2.87 2.55 10.11; Ni 2.86 2.55 -10.11; Ni -2.87 2.55 -10.11; Al 4.29 4.40 9.23; Al 4.29 4.40 -9.23; Al 4.29 -1.94 10.16; Al 4.29 -1.94 -10.16; Al 1.43 0.78 11.22; Al -1.44 0.78 11.22; Al 1.43 0.78 -11.22; Al -1.44 0.78 -11.22; Ni 0.00 -3.70 11.07; Ni 0.00 -3.71 -11.07; Ni 0.00 -1.08 11.89; Ni 0.00 -1.08 -11.89; Ni 2.86 -3.70 11.07; Ni -2.87 -3.70 11.07; Ni 2.86 -3.71 -11.07; Ni -2.87 -3.71 -11.07; Al 4.29 0.78 11.22; Al 4.29 0.78 -11.22; Ni 2.86 -1.08 11.89; Ni -2.87 -1.08 11.89; Ni 2.86 -1.08 -11.89; Ni -2.87 -1.08 -11.89; Al 1.43 3.49 11.80; Al -1.44 3.49 11.80; Al 1.43 3.49 -11.80; Al -1.44 3.49 -11.80; Al 4.29 3.49 11.80; Al 4.29 3.49 -11.80; Ni 0.00 1.79 13.07; Al 1.43 -2.88 13.07; Al -1.44 -2.88 13.07; Ni 2.86 1.79 13.07; Ni -2.87 1.79 13.07; Al 4.29 -2.88 13.07"}, "run_times": ["relaxations with the learned potential PET-MAD, which propose the guest's sites, 3 runs (128 to 168 atoms): 53 to 119 s each on 16 vCPUs (AMD EPYC).", "r²SCAN relaxation, 8 runs (128 to 168 atoms): 86 to 371 s each on 8 vCPUs (AMD EPYC).", "r²SCAN single point, with a search for lower electronic states, in the DFT code, 10 runs (128 to 168 atoms): 30 to 108 s each on one H200.", "PBEsol stresses of the perfect crystal, for its lattice, in the DFT code (2 atoms): 5 s on 16 vCPUs (AMD EPYC).", "PBEsol single point, with a search for lower electronic states, in the DFT code, 2 runs (128 to 168 atoms): 20 to 23 s each on one H100.", "PBEsol single point, with a search for lower electronic states, in the DFT code (128 atoms): 56 s on 16 vCPUs (AMD EPYC).", "RPBE stresses of the perfect crystal, for its lattice, in the DFT code (2 atoms): 7 s on 16 vCPUs (AMD EPYC).", "RPBE single point, with a search for lower electronic states, in the DFT code, 6 runs (128 to 168 atoms): 21 to 38 s each on one H200.", "RPBE single point, with a search for lower electronic states, in the DFT code (128 atoms): 88 s on 16 vCPUs (AMD EPYC).", "PBEsol single point, with a search for lower electronic states, in the DFT code, 4 runs (168 atoms): 26 to 37 s each on one H200.", "r²SCAN relaxation, 5 runs (168 atoms): 21 to 33 s each on one H200.", "r²SCAN relaxation (168 atoms): 32 s on one H100.", "r²SCAN single point, with a search for lower electronic states, in the DFT code (168 atoms): 107 s on one H100."]}